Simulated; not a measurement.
{"formula": "NiPt5Ag2", "space_group": "I4/mmm", "property": "relaxed structure and formation energy", "method": {"name": "r²SCAN", "program": "our DFT code", "known_error": "On magnetic metals in our tests, it missed measured formation enthalpies by 0.08 eV per atom and volumes by 2% on average. Its competing phases and elements may have used any of our builds. Put on one zero, their energies agreed within 0.13 meV per atom in nine of ten, but about one magnetic run in fifty ended in another state."}, "notes": ["A learned potential took the relaxation's first steps, and DFT finished it. No distortion of lower symmetry was looked for, except any that an order of spins or orbitals brings, so the crystal may be unstable against one.", "The values with spin–orbit coupling rest on a further run, with no atom moved and the spins started along c. All the others leave it out. In our tests on six compounds, our DFT code and VASP differed by 0.01 eV per atom on average in the coupling's effect on the formation energy.", "The hull is built from a list of measured and predicted phases of these elements, in the same method. Most of those were relaxed by a learned potential and then loosely by DFT, which in a few left the potential's cell as it was.", "In our tests the cohesive energies of 22 transition metals missed by 0.4 eV per atom on average, and a compound carries its elements' errors in proportion.", "The states at the Fermi level are averaged over about 0.1 eV.", "A label such as Pt1 counts that element's sites, in the structure's order.", "The formation energy is relative to ferromagnetic fcc Ni, fcc Pt and fcc Ag.", "Our list of phases has no other structure of this formula, so none was compared.", "r²SCAN can give a metal moments that are too large, or that the real one lacks, and can choose the wrong order."], "structure": {"cell": {"a": 3.901, "c": 16.03}, "sites": [["Ni", "2a", 0, 0, 0], ["Pt", "2b", 0, 0, 0.5], ["Pt", "8g", 0, 0.5, 0.1164], ["Ag", "4e", 0, 0, 0.2502]], "relaxed_in": "r²SCAN", "before_relaxation": {"source": "a calculated one from the Alexandria database", "space_group": "I4/mmm", "cell": {"a": 3.931, "c": 16.25}, "sites": [["Ni", "2a", 0, 0, 0], ["Pt", "2b", 0, 0, 0.5], ["Pt", "8g", 0, 0.5, 0.1161], ["Ag", "4e", 0, 0, 0.2501]]}}, "values": {"formation_energy_eV_per_atom": -0.035, "energy_above_hull_meV_per_atom": 57, "cohesive_energy_eV_per_atom": 4.88, "band_gap_eV": 0.0, "states_at_fermi_level_per_eV_per_atom": 0.81, "unenhanced_sommerfeld_coefficient_mJ_per_K2_per_mol_of_atoms": 1.92, "density_g_per_cm3": 17.01, "volume_Å3_per_atom": 15.25, "magnetic_order": "ferromagnetic", "kind_of_order_is_decided_in_this_method": true, "net_moment_μB_per_formula_unit": 2.03, "formation_energy_with_spin_orbit_eV_per_atom": -0.022, "band_gap_with_spin_orbit_eV": 0.0, "states_at_fermi_level_with_spin_orbit_per_eV_per_atom": 0.92, "dimensions_of_bonding": 3, "is_polar": false, "nearest_neighbours_Å": {"Ni–Pt": 2.7, "Pt–Pt": 2.7, "Ag–Ag": 2.76}, "neighbours": {"Ni": "12 Pt (8 at 2.70 and 4 at 2.76 Å) [cuboctahedron]", "Pt1": "8 Pt at 2.70 Å and 4 Ni at 2.76 Å [cuboctahedron]", "Pt2": "2 Ni at 2.70 Å, 6 Pt (2 at 2.70 and 4 at 2.76 Å) and 4 Ag at 2.90 Å [cuboctahedron]", "Ag": "4 Ag at 2.76 Å and 8 Pt at 2.90 Å [cuboctahedron]"}, "shortest_distances_of_other_pairs_Å": {"Ni–Ni": 3.9}, "lowest_mixture_of_other_formulas": [{"formula": "PtAg", "space_group": "R-3m", "share_of_atoms": 0.5, "formation_energy_eV_per_atom": -0.082, "structure_is_from": "the Materials Project"}, {"formula": "Ni2Pt7", "space_group": "P-31m", "share_of_atoms": 0.375, "formation_energy_eV_per_atom": -0.093, "structure_is_from": "Alexandria"}, {"formula": "NiPt2", "space_group": "I4/mmm", "share_of_atoms": 0.125, "formation_energy_eV_per_atom": -0.125, "structure_is_from": "Alexandria"}], "energy_above_that_mixture_meV_per_atom": 57}, "run_times": {"relaxation_and_ground_state": ["The learned potential PET-OMat, first guess at the structure, which DFT may not use (8 atoms): 9 s on 4 vCPUs (Intel Xeon).", "Our DFT code, r²SCAN single point, 9 runs: from 10 s (8 atoms, 400 k-points, light settings) to 35 s (16 atoms, 196 k-points, spin-polarised, light settings) on 4 vCPUs (AMD EPYC), summing to 3.0 min.", "Our DFT code, r²SCAN single point, 5 runs (spin-polarised): from 16 s (16 atoms, 200 k-points, light settings) to 65 s (32 atoms, 196 k-points) on 16 vCPUs (AMD EPYC), summing to 3.1 min.", "Our DFT code, r²SCAN relaxation (8 atoms, 400 k-points, spin-polarised, 4 steps): 11 s on 16 vCPUs (AMD EPYC).", "Our DFT code, r²SCAN single point with band energies (8 atoms, 784 k-points, bands at 172 k-points, spin-polarised): 19 s on 16 vCPUs (AMD EPYC).", "Our DFT code, r²SCAN single point with density of states (8 atoms, 144 k-points, 1,152-point k-mesh for the density of states, spin-polarised): 10 s on 16 vCPUs (AMD EPYC).", "Our DFT code, r²SCAN+SOC single point with density of states (8 atoms, 144 k-points, 1,152-point k-mesh for the density of states): 23 s on 16 vCPUs (AMD EPYC).", "Together these used 80 vCPU-minutes."]}}